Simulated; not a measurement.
{"formula": "MnCu7", "space_group": "Fm-3m", "property": "lattice thermal conductivity", "of": {"temperature_K": 300}, "method": {"name": "the phonons' Boltzmann equation with three-phonon, four-phonon and isotope scattering but none by electrons or spins, and wave-like tunnelling between branches, on forces from r²SCAN", "program": "The DFT code, phono3py 4.13 and FourPhonon 1.3, with our own scripts for the force constants", "known_error": "In our test on six metals, against the lattice's part in published calculations that have the electrons' scattering, three came within 15% and three were about 2 to 4 times too high, and four carbides and nitrides that we checked for their high values were 4 to 9 times too high."}, "notes": ["The conductivity is the ordered model's. Scattering by disorder is left out, so the disordered alloy's may be several times lower, above all where it mixes unlike masses.", "The conductivity is a mean over directions, for the perfect lattice as it is at 0 K, whether or not that survives to this temperature.", "The force constants were fitted to the forces in 32 randomly displaced supercells, without the long-range forces of Born charges, which need a gap.", "In r²SCAN the crystal has no gap, or one of under 0.1 eV. Heat that electrons carry, which is most of a good metal's, is left out, and so is their scattering of phonons. In our test, InAs, InSb and black phosphorus, whose calculated gaps are under 0.1 eV, came within 13% of their measured conductivities. Cu, TiC and θ-TaN came within 15% of the lattice's part in published calculations that have that scattering, but W was 4 times as high. Al was about 2 to 3.5 times as high as published even without it. TiN, HfN, TaC and NbC, which were checked for their high values, were 4 to 9 times as high as published lattice parts.", "The strongest bonds set the cubic forces' share, which says little of a loosely held atom.", "The carriers' medians are weighted by the heat that each mode carries, and that of the free path needn't be the product of the other two. These medians follow whichever modes still carry the heat, so more scattering can raise them.", "Branches are counted from the lowest at each wavevector.", "The phonons' mesh has 1,331 wavevectors, and a listed mode's share of the heat is that of all its equivalent wavevectors together. The modes nearest Γ also stand for the longer waves that the mesh misses, so their shares, and those of the lowest frequencies, depend on the mesh.", "Tunnelling between branches is in the conductivity, and is left out of the shares of the heat and of the medians. Tunnelling isn't calculated again for any figure in grains, with one isotope or without four-phonon scattering.", "The grains' walls are taken to scatter every phonon.", "This cell is nearly made up of copies of a smaller one, whose branches it folds together, so tunnelling's share isn't settled. In our test, on structures that a learned potential relaxed and with its forces, practically pure MgO, Si and AlN in cells of 16 to 64 atoms got 11 to 25% less conductivity than in their own cells, and up to 22% of it counted as tunnelling, against under 1%.", "The heat capacity and the diffusivity too are the vibrations' alone.", "The supercells' electrons are smeared by 0.2 eV, which weakens any anomaly that comes from the Fermi surface.", "Wavevectors q are in the reciprocal axes of the conventional cell.", "The remaining notes are on the crystal's structure and ground state.", "r²SCAN can give a metal moments that are too large, or that the real one lacks, and can choose the wrong order."], "caution": "Some of these results are doubtful; see the notes after them.", "structure": {"cell": {"a": 7.248}, "sites": [["Mn", "4a", 0, 0, 0], ["Cu", "4b", 0.5, 0.5, 0.5], ["Cu", "24d", 0, 0.25, 0.25]], "relaxed_in": "r²SCAN", "starting_structure": "an ordered model of a disordered alloy, made by putting other elements into a structure from the Materials Project or the Crystallography Open Database and relaxing it with the learned potential PET-OMat"}, "values": {"conductivity_W_per_m_K": 6.9, "isotopically_pure_conductivity_W_per_m_K": 6.9, "conductivity_in_100_nm_grains_W_per_m_K": 5.9, "lattice_thermal_diffusivity_mm2_per_s": 2.1, "isochoric_heat_capacity_MJ_per_m3_K": 3.28, "heat_carriers": {"median_free_path_nm": 6.8, "median_speed_km_per_s": 2.3, "median_lifetime_ps": 3.2, "percent_of_heat_capacity_that_carries_half_the_heat": 5.4}, "frequency_below_which_heat_is_carried_cm-1": {"50%": 103, "90%": 178}, "percent_of_heat_by_frequency_cm-1": {"0 to 40": 16, "40 to 60": 8, "60 to 80": 14, "80 to 100": 10, "100 to 120": 12, "120 to 140": 15, "140 to 160": 9, "160 to 180": 8, "180 to 200": 5, "over 200": 4}, "percent_of_heat_by_branch": {"1": 17, "2": 13, "3": 21, "4": 5, "5": 4, "6": 4, "7 to 24": 35}, "modes_that_carry_the_most_heat": [{"branch": 3, "at": "q = (2/11, 0, 0)", "equivalent_wavevectors": 6, "frequency_cm-1": 39, "speed_km_per_s": 4.5, "lifetime_ps": 42, "percent_of_heat": 4.6}, {"branch": 3, "at": "q = (1/11, 1/11, 1/11)", "equivalent_wavevectors": 8, "frequency_cm-1": 40, "speed_km_per_s": 5.4, "lifetime_ps": 17, "percent_of_heat": 3.8}, {"branch": 3, "at": "q = (3/11, 1/11, 1/11)", "equivalent_wavevectors": 24, "frequency_cm-1": 70, "speed_km_per_s": 4.9, "lifetime_ps": 6.8, "percent_of_heat": 2.7}, {"branch": 3, "at": "q = (2/11, 2/11, 0)", "equivalent_wavevectors": 12, "frequency_cm-1": 62, "speed_km_per_s": 5.0, "lifetime_ps": 8.3, "percent_of_heat": 1.8}, {"branch": 1, "at": "q = (3/11, 1/11, 1/11)", "equivalent_wavevectors": 24, "frequency_cm-1": 34, "speed_km_per_s": 3.0, "lifetime_ps": 12, "percent_of_heat": 1.8}, {"branch": 1, "at": "q = (5/11, 3/11, 1/11)", "equivalent_wavevectors": 48, "frequency_cm-1": 51, "speed_km_per_s": 2.8, "lifetime_ps": 5.5, "percent_of_heat": 1.2}, {"branch": 3, "at": "q = (4/11, 2/11, 0)", "equivalent_wavevectors": 24, "frequency_cm-1": 91, "speed_km_per_s": 4.4, "lifetime_ps": 4.0, "percent_of_heat": 1.2}, {"branch": 3, "at": "q = (5/11, 1/11, 1/11)", "equivalent_wavevectors": 24, "frequency_cm-1": 100, "speed_km_per_s": 4.2, "lifetime_ps": 4.6, "percent_of_heat": 1.1}], "heat_capacity_weighted_anharmonic_linewidth_percent_of_frequency": 1.7, "cubic_forces_at_classical_thermal_displacements_percent_of_harmonic": 19, "four_phonon_percent_of_heat_carrying_phonons_scattering": 14, "tunnelling_percent_of_conductivity": null}, "ground_state": {"method": "r²SCAN", "program": "dft", "energy_above_hull_meV_per_atom": 37, "magnetic_order": "antiferromagnetic"}, "notes_on_the_results": {"notes": ["The forces are those of the antiferromagnetic state that was calculated, at 0 K. Its spins then have less symmetry than the crystal, so the fit averages the force constants over their domains, and misses the harmonic forces by 0.9%. Heat that the spins carry is left out, and so is their scattering of phonons. That scattering would lower the lattice's part, above all where the spins are disordered.", "The conductivity would be 19% higher without four-phonon scattering, and 3% lower in the relaxation-time approximation.", "Our own correction for the longest sound waves, which phono3py's mesh samples poorly, gives 6% of the conductivity.", "A separate calculation of its harmonic spectrum, by frozen waves, found no imaginary mode at its own wavevectors.", "The remaining notes are on the crystal's structure and ground state.", "In its magnetic order, a distortion strains the crystal by up to 0.5%, which is averaged out in the structure that is given."]}, "run_times": {"this_property": ["Drawing of randomly displaced supercells: 1 s on 4 vCPUs (AMD EPYC).", "r²SCAN single point, 36 runs (spin-polarised): from 86 s (48 atoms, 36 k-points) to 4.9 min (80 atoms, 48 k-points) on 16 vCPUs (AMD EPYC), summing to 89 min.", "phono3py and FourPhonon, phonon Boltzmann transport with three-phonon scattering and randomly sampled four-phonon processes, after a fit of force constants to given forces (8 atoms, 1,331 three-phonon q-points): 63 s on 16 vCPUs (Intel Xeon).", "Together these used 24 vCPU-hours."]}}